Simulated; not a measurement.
{"formula": "CsLi2(OH)3", "space_group": "P2_1/m", "property": "Seebeck coefficient against doping and temperature", "of": {"carriers": "electrons"}, "method": {"name": "Boltzmann equation at a constant relaxation time, on r²SCAN's bands with spin–orbit coupling", "program": "The DFT code and BoltzTraP2 26.3.1", "known_error": "In our only tests with gaps over 1 eV in r²SCAN, on three oxides and TiCoSb, whose gaps reach 2.2 eV, it fell short of all 14 measured coefficients, typically by a third."}, "notes": ["BoltzTraP2 interpolated the bands from 144 k-points that symmetry leaves distinct, and misses further points near the edges by about 1 meV.", "Each mass is that of one parabolic band with as many electrons and the same conductivity or Seebeck coefficient.", "The values without an axis are for grains of all orientations side by side. In so low a symmetry the axes are the conductivity's principal ones, which are found anew at each doping and temperature.", "While one sign of carrier conducts, the coefficient depends on how the relaxation time changes with energy, and not on its length. The second set of values has scattering in proportion to the density of states, which in doped crystals missed measurements by more, nearly always falling short, and sometimes had the wrong sign.", "The highest power factor is sought among the dopings of 10¹⁷ to 10²¹ per cm³ that give the coefficient the carriers' own sign, and leave the Fermi level within 0.5 eV of the gap.", "Doping only moves the Fermi level in the static crystal's bands, which is crude at 10²¹ per cm³. Phonon drag and polarons are left out, and whether the crystal can be so doped or so heated isn't calculated.", "The remaining notes are on the crystal's structure and ground state.", "The gap in r²SCAN is typically 20 to 30% too narrow, by our tests."], "caution": "Some of these results are doubtful; see the notes after them.", "values": {"net_doping_per_cm3": [1e+18, 1e+19, 1e+20, 1e+21], "seebeck_coefficient_microvolt_per_K": {"300 K": [-408, -217, -71, null], "600 K": [-498, -303, -128, null], "900 K": [-552, -355, -171, null]}, "seebeck_coefficient_with_scattering_by_density_of_states_microvolt_per_K": {"300 K": [-358, -173, -45, null], "600 K": [-448, -254, -89, null], "900 K": [-500, -304, -124, null]}, "seebeck_coefficient_by_axis_microvolt_per_K": {"best conducting": {"300 K": [-408, -217, -71, null], "600 K": [-499, -304, -129, null], "900 K": [-554, -357, -173, null]}, "second": {"300 K": [-408, -217, -71, null], "600 K": [-499, -303, -128, null], "900 K": [-553, -356, -171, null]}, "third": {"300 K": [-407, -216, -70, null], "600 K": [-497, -301, -126, null], "900 K": [-549, -352, -167, null]}}, "conductivity_over_relaxation_time_1e18_per_ohm_m_s": {"300 K": [0.054, 0.53, 5.1, null], "600 K": [0.052, 0.52, 5.0, null], "900 K": [0.05, 0.5, 4.8, null]}, "conductivity_over_relaxation_time_by_axis_1e18_per_ohm_m_s": {"best conducting": {"300 K": [0.058, 0.58, 5.6, null], "600 K": [0.056, 0.56, 5.5, null], "900 K": [0.055, 0.55, 5.3, null]}, "second": {"300 K": [0.053, 0.53, 5.0, null], "600 K": [0.051, 0.51, 4.9, null], "900 K": [0.05, 0.49, 4.8, null]}, "third": {"300 K": [0.05, 0.5, 4.7, null], "600 K": [0.048, 0.48, 4.6, null], "900 K": [0.046, 0.46, 4.4, null]}}, "fermi_level_above_the_conduction_band_bottom_eV": {"300 K": [-0.06, 0.01, 0.14, null], "600 K": [-0.17, -0.04, 0.13, null], "900 K": [-0.3, -0.12, 0.1, null]}, "conductivity_mass_in_electron_masses": {"300 K": [0.52, 0.53, 0.55, null], "600 K": [0.54, 0.54, 0.57, null], "900 K": [0.56, 0.56, 0.58, null]}, "seebeck_mass_in_electron_masses": {"300 K": [0.51, 0.52, 0.52, null], "600 K": [0.52, 0.52, 0.53, null], "900 K": [0.53, 0.53, 0.53, null]}, "highest_power_factor_over_relaxation_time_1e10_W_per_m_K2_s": {"300 K": 3.0, "600 K": 8.1, "900 K": 14}, "doping_at_that_power_factor_per_cm3": {"300 K": 3e+19, "600 K": 9e+19, "900 K": 2e+20}, "seebeck_coefficient_at_that_power_factor_microvolt_per_K": {"300 K": -131, "600 K": -135, "900 K": -139}, "gap_of_these_bands_eV": 5.11}, "structure": {"cell": {"a": 6.321, "b": 5.291, "c": 6.354, "beta": 106.16}, "sites": [["Cs", "2e", 0.1563, 0.25, 0.2747], ["Li", "4f", 0.3497, 0.0035, 0.8156], ["O", "2e", 0.1182, 0.25, 0.7881], ["O", "2e", 0.5977, 0.25, 0.9295], ["O", "2e", 0.6838, 0.25, 0.4093], ["H", "2e", -0.0066, 0.25, 0.6592], ["H", "2e", 0.6219, 0.25, 0.5312], ["H", "2e", 0.7307, 0.25, 0.8842]], "relaxed_in": "r²SCAN", "starting_structure": "a calculated one from the Materials Project"}, "ground_state": {"method": "r²SCAN", "program": "dft", "energy_above_hull_meV_per_atom": 0, "magnetic_order": "none"}, "notes_on_the_results": {"notes": ["The bands have a gap of 5.11 eV, against a gap of 5.12 eV without spin–orbit coupling.", "Within 0.3 eV of their bottom, the conduction bands have minima at Γ (one valley).", "A null Seebeck coefficient at one doping is where the Fermi level would lie over 0.5 eV beyond the gap, which wasn't calculated.", "The remaining notes are on the crystal's structure and ground state.", "Learned potentials relaxed some other structures of this formula and put them higher, and DFT didn't calculate them, so one may still be lower."]}, "run_times": {"this_property": ["r²SCAN+SOC single point with band energies, 3 runs (18 atoms, 54 k-points): from 8 s (bands at 66 k-points) to 15 s (bands at 63 k-points) on 16 vCPUs (AMD EPYC), summing to 34 s.", "BoltzTraP2, band interpolation and Boltzmann transport (18 atoms, 12 bands, 144 irreducible k-points): 6 s on 4 vCPUs (AMD EPYC).", "BoltzTraP2, band interpolation and search for valleys (18 atoms, 12 bands, 144 irreducible k-points): 3 s on 4 vCPUs (AMD EPYC).", "Together these used 9.7 vCPU-minutes."]}}